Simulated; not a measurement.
{"formula": "C20H18F8I2N4O2", "space_group": "P-1", "property": "band gap", "method": {"name": "HSE06, without phonons or spin–orbit coupling, but for the values that name the coupling", "program": "dft", "known_error": "In our tests on crystals of molecules or rare-gas atoms, HSE06's gap was 2 to 4.6 eV narrower than our G₀W₀'s and 3.8 narrower than one measured band gap, though 0.3 above one edge of absorption."}, "notes": ["The change that spin–orbit coupling makes to the gap is from HSE06 made self-consistent with it.", "Coordinates of k are in the reciprocal axes of the conventional cell."], "structure": {"cell": {"a": 4.893, "b": 10.611, "c": 11.957, "alpha": 69.65, "beta": 90.09, "gamma": 88.23}, "sites": [["C", "2i", 0.0224, 0.4613, 0.3469], ["C", "2i", 0.0265, 0.5615, 0.5195], ["C", "2i", 0.2217, 0, 0.8123], ["C", "2i", 0.276, 0.1755, 0.9031], ["C", "2i", 0.3672, 0.1087, 0.8179], ["C", "2i", 0.3588, 0.9092, 0.342], ["C", "2i", 0.4055, 0.3192, 0.0148], ["C", "2i", 0.4188, 0.8454, 0.2611], ["C", "2i", 0.4602, 0.5453, 0.035], ["C", "2i", 0.4867, 0.983, 0.6597], ["H", "2i", 0.0559, 0.9613, 0.8736], ["H", "2i", 0.1835, 0.3322, 0.0148], ["H", "2i", 0.1957, 0.8761, 0.4056], ["H", "2i", 0.2372, 0.5609, 0.0325], ["H", "2i", 0.3034, 0.7602, 0.2604], ["H", "2i", 0.331, 0.7788, 0.0729], ["H", "2i", 0.4806, 0.5031, 0.8712], ["H", "2i", 0.4711, 0.0713, 0.4007], ["H", "2i", 0.4721, 0.267, 0.1074], ["O", "2i", 0.0322, 0.1746, 0.9314], ["N", "2i", 0.2811, 0.9382, 0.7352], ["N", "2i", 0.4686, 0.2364, 0.9433], ["I", "2i", 0.0753, 0.7181, 0.6947], ["F", "2i", 0.1396, 0.3348, 0.5458], ["F", "2i", 0.1384, 0.4341, 0.7205], ["F", "2i", 0.2842, 0.4944, 0.3206], ["F", "2i", 0.2884, 0.596, 0.4951]], "relaxed_in": "r²SCAN+rVV10", "starting_structure": "a measured one from the Crystallography Open Database"}, "values": {"band_gap_eV": 4.73, "gap_type": "indirect, but nearly direct", "valence_top_at": "Γ", "conduction_bottom_at": "zone-boundary point k = (0, 0.5, 0.5)", "least_direct_gap_eV": 4.75, "least_direct_gap_at": "zone-boundary point k = (0, 0, 0.5)", "band_gap_with_spin_orbit_eV": 4.72, "least_direct_gap_with_spin_orbit_eV": 4.74}, "ground_state": {"method": "r²SCAN+rVV10", "program": "dft", "energy_above_hull_meV_per_atom": 309, "band_gap_eV": 3.73, "band_gap_with_spin_orbit_eV": 3.72, "magnetic_order": "none"}, "run_times": {"this_property": ["HSE06 single point with band energies (54 atoms, 12 k-points, bands at 5 k-points): 44 s on 32 vCPUs (Intel Xeon).", "HSE06 single point with band energies (54 atoms, 8 k-points, bands at 1 k-point): 18 s on 16 vCPUs (AMD EPYC).", "HSE06+SOC single point with band energies (54 atoms, 8 k-points, bands at 1 k-point): 2.5 min on 32 vCPUs (Intel Xeon).", "Together these used 1.8 vCPU-hours."]}}